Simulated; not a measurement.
{"formula": "KPO3", "space_group": "P2_1/c", "property": "point defect", "of": {"defect": "Na on K's site", "site": ["K", "4e", 0.2282, 0.082, 0.8784]}, "method": {"name": "HSE06 supercell at one k-point, with the atoms held where r²SCAN left them after a search in PBEsol, and corrected for its size", "program": "VASP 6.6.1, with our DFT code for the band gap and the permittivities, and pydefect 0.10.1 for the correction"}, "notes": ["An electron that might trap itself beside it wasn't sought.", "The remaining notes are on the crystal's structure and ground state.", "The gap in r²SCAN is typically 20 to 30% too narrow, by our tests."], "caution": "Some of these results are doubtful; see the notes after them.", "values": {"stable_charges": null, "transition_levels": null}, "structure": {"cell": {"a": 7.371, "b": 11.976, "c": 11.913, "beta": 114.96}, "sites": [["K", "4e", 0.0746, 0.1425, 0.4198], ["K", "4e", 0.2282, 0.082, 0.8784], ["K", "4e", 0.3056, 0.744, 0.9002], ["P", "4e", 0.2495, 0.171, 0.1769], ["P", "4e", 0.2825, 0.5715, 0.6541], ["P", "4e", 0.3914, 0.5549, 0.1638], ["O", "4e", 0.1037, 0.2379, 0.2045], ["O", "4e", 0.1526, 0.6617, 0.6644], ["O", "4e", 0.1614, 0.045, 0.1437], ["O", "4e", 0.2727, 0.5484, 0.0278], ["O", "4e", 0.2846, 0.5737, 0.2439], ["O", "4e", 0.3175, 0.2096, 0.0824], ["O", "4e", 0.36, 0.5768, 0.5576], ["O", "4e", 0.439, 0.1505, 0.3094], ["O", "4e", 0.4678, 0.5553, 0.79]], "relaxed_in": "r²SCAN", "starting_structure": "a measured one from the Crystallography Open Database"}, "ground_state": {"method": "r²SCAN", "program": "our DFT code", "energy_above_hull_meV_per_atom": 0, "magnetic_order": "none"}, "notes_on_the_results": {"notes": ["Charges from +2 to −2 were calculated, in a supercell of 120 atoms whose images lie 11.9 Å apart. There, at one mean-value k-point, away from Γ, VASP relaxed 17 defect structures with PBEsol, and then, with r²SCAN, the best at each charge that the defect held. A relaxation stops, often at its first step in the second functional, once it is predicted to gain under 4 meV more in the first or 8 meV in the second, and that gain is counted. One that runs out of steps may have up to 50 meV left. The size correction (after Kumagai and Oba) uses a static permittivity of 4.8 to 5.5 by axis. Of three sites it is on the one that is lowest at a charge of 0, by 0.10 and 0.14 eV in PBEsol. Its other charges were started only there, and on another site its levels may differ.", "VASP then ran HSE06 on two of the defect's structures and on the perfect cell, with the atoms held. Those are the states that were stable in r²SCAN or might become so, and the hybrid hasn't tested any other charge. The valence-band top is the perfect cell's highest level, moved by r²SCAN's step from its k-point to the true top, and the gap of 7.0 eV is HSE06's by our DFT code.", "Its levels in HSE06 aren't settled, since the study in r²SCAN, with self-interaction taken out, traps a hole on it, and the hybrid binds it less than that study does, and by under 0.6 eV if at all, on a structure from that study.", "Counting from the valence-band top, the study from r²SCAN's energies, in the same gap, has (+1/0) at 1.40 eV. That study's energy at a charge of +1 isn't plain r²SCAN's, whose self-interaction tends to spread a carrier. The trapped hole's energy is taken from its orbital, as calculated in the same structure without that carrier. Not all of that study's levels are settled.", "These further numbers aren't settled. By HSE06's own states, at +1 and 0, (+1/0) lies 0.11 eV above the valence-band top.", "Another form of this crystal is 5 meV per atom lower, so this one may be unstable to a distortion that this supercell can't hold."], "on_the_method": {"known_error": "This sort of defect wasn't checked systematically, but donors' levels deeper than 0.1 eV were 0.3 eV from measured ones on average, and anion vacancies' 0.5 eV."}}, "run_times": {"this_property": ["Our DFT code, r²SCAN single point (60 atoms, 12 k-points): 10 s on 16 vCPUs (Intel Xeon).", "Our DFT code, HSE06 single point with band energies (60 atoms, 6 k-points, bands at 1 k-point): 5.4 min on 32 vCPUs (AMD EPYC).", "Our DFT code, r²SCAN single point with band energies (60 atoms, 24 k-points, bands at 4 k-points): 31 s on 16 vCPUs (Intel Xeon).", "Our DFT code, r²SCAN DFPT Γ-point phonons, permittivity and Born charges with their ground state (60 atoms, 12 k-points, further k-points of its own for the field's response): 4.8 min on 16 vCPUs (Intel Xeon).", "pydefect, finite-size charge corrections, 21 runs: 2 to 4 s each on 4 vCPUs, summing to 62 s.", "Its runs, timed or not, include those on the perfect crystal, and the semilocal search for the defect's structures."]}}